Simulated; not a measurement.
{"formula": "RbTl2TcBr8", "space_group": "P2/m", "property": "refractive index and optical absorption", "method": {"name": "r²SCAN+rVV10 by independent particles, moved to HSE06's gap, without excitons, local fields, phonons or spin–orbit coupling", "program": "dft", "known_error": "Our tests don't cover a spectrum that fails its checks."}, "notes": ["The remaining notes are on the crystal's structure and ground state.", "Without a U, the gap in r²SCAN+rVV10 of a compound with moments on an open d shell can be several times too narrow.", "r²SCAN+rVV10 can choose the wrong magnetic order, or give one to a crystal that really has none."], "caution": "Some of these results are doubtful; see the notes after them.", "values": {"refractive_index_at_589_nm": null, "onset_of_direct_absorption_at_1_per_μm_eV": null}, "structure": {"cell": {"a": 6.219, "b": 9.536, "c": 7.29, "beta": 113.97}, "sites": [["Rb", "1a", 0, 0, 0], ["Tl", "2k", 0, 0.2434, 0.5], ["Tc", "1b", 0, 0.5, 0], ["Br", "2m", 0.3155, 0, 0.6957], ["Br", "2n", 0.2312, 0.5, 0.7901], ["Br", "4o", 0.2653, 0.3129, 0.2226]], "relaxed_in": "r²SCAN+rVV10", "starting_structure": "a calculated one from the Alexandria database"}, "ground_state": {"method": "r²SCAN+rVV10", "program": "dft", "energy_above_hull_meV_per_atom": 103, "magnetic_order": "antiferromagnetic", "kind_of_order_is_decided_in_this_method": false}, "notes_on_the_results": {"notes": ["The unshifted direct gap is under 0.15 eV. The dipoles grow as one over that gap, and a shift doesn't shrink them, so the absorption near the edge can be far too high. So none of the figures in these notes is given as a value.", "Optical spectrum by independent particles, in the DFT code with r²SCAN+rVV10, without excitons, local fields, phonons or spin–orbit coupling. Every transition is moved up by 0.37 eV, which makes the least direct gap 0.46 eV, as in HSE06. The band gap in HSE06 is 0.39 eV, and without phonons nothing is absorbed between the two.", "The transition across r²SCAN+rVV10's least direct gap is weak: its Kane energy 2|p|²/m is 0.11 eV, as a mean over polarisations. No transition at that point up to 3.0 eV higher has a mean Kane energy of 1 eV. But absorption is strong just above that gap, from transitions at other k-points, so this one doesn't describe the edge, which is given no Kane energy.", "Averaged over polarisations, absorption reaches 1 per μm (10⁴ cm⁻¹) at 0.46 eV, which is 0.07 eV above the band gap of 0.39 eV, and 10 per μm at 0.51 eV. At 589 nm (2.10 eV) it is 14 per μm.", "Some polarisation reaches 1 per μm at 0.46 eV, and at 0.59 eV all of them do, a spread of 0.13 eV. The first polarisation lies along b and the last at 49° from a, 90° apart.", "Up to 7 eV, the mean ε₂, smoothed by 0.1 eV, has 5 peaks, of which the lowest in energy and the most prominent are 13 at 0.6 eV, 5.0 at 1.7 eV, 2.8 at 4.1 eV and 5.8 at 6.3 eV.", "With the ions held, the mean permittivity is 11.18 in the static limit, for a long-wave index of 3.34 and a birefringence of 1.975. At 589 nm the mean refractive index is 2.00 (1.52 at 4° from c, 1.93 along b and 2.57 nearly perpendicular to the bc plane), with a birefringence of 1.042. That photon's energy lies above the direct gap, so the index there is the real part of a complex one, and can change fast with the wavelength. The mean index doesn't rise from 656 nm to 486, where it is 2.11 and 2.03, so it has no Abbe number.", "Sunlight (AM1.5G) offers 67.1 mA/cm² above the band gap of 0.39 eV, of which a film 500 nm thick on a mirror, with no reflection at its front, absorbs 59.7 by direct transitions. With only the radiative loss of a perfect absorber with that gap, the film's efficiency would be 8.0%.", "The shift exceeds the gap that it corrects, so the strength of the absorption near the edge is uncertain. In a magnet one shift for all transitions is crude, and those within an ion's own shell, which colour many such crystals, are missing. With Tl, spin–orbit coupling could lower the edge by anything from almost nothing to about 1.2 eV, and no value from this spectrum is corrected for that. If p, d or f levels of Tl form a band edge, spin–orbit coupling mixes them, which can brighten a weak or forbidden transition, though not one that parity forbids, and can shrink the spread between polarisations.", "The remaining notes are on the crystal's structure and ground state.", "The crystal's strongest bonds, judged by their lengths, formed layers before its relaxation, and now form a three-dimensional network.", "The magnetic order is undecided, since the lowest states are too close to rank with confidence."]}, "run_times": {"this_property": ["HSE06 single point with band energies, 3 runs (24 atoms, 12 k-points, spin-polarised): from 29 s (bands at 8 k-points) to 65 s (bands at 5 k-points) on 32 vCPUs, summing to 2.1 min.", "PBEsol+U single point, 6 runs (24 atoms, 4 k-points, spin-polarised): 6 to 8 s each on 4 vCPUs (AMD EPYC), summing to 44 s.", "PBEsol+U search for the lowest filling of the orbitals (24 atoms, 4 k-points, spin-polarised, light settings): 14 s on 4 vCPUs (AMD EPYC).", "r²SCAN+rVV10 single point with independent-particle optics (24 atoms, 128 k-points, 252 bands, k·p interpolation between the k-points, spin-polarised): 4.6 min on 16 vCPUs (Intel Xeon).", "r²SCAN+rVV10 single point with independent-particle optics (24 atoms, 128 k-points, 1 k-point for the optics, 42 empty bands, spin-polarised): 50 s on 16 vCPUs (AMD EPYC).", "Together these used 2.6 vCPU-hours."]}}